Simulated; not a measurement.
{"formula": "Ni2Be4Si", "space_group": "P6_3mc", "property": "orbital make-up of the electronic states", "method": {"name": "r²SCAN, with Löwdin's projections of the states", "program": "our DFT code", "known_error": "In our tests on 61 crystals, our DFT code and VASP agreed within 0.05 eV on a centre and 1 point on a share nine times in ten, but another choice of orbitals often changes a share by 10 to 60% of itself, and typically moves a centre by 0.1 eV, or by 0.3 for an early metal's d and 0.7 for a metal's p."}, "notes": ["Our DFT code projects the states on free atoms' orbitals, made orthogonal by Löwdin's method, and our own script averages over energy, so counts and shares are approximate.", "A shell's centre is the mean energy of the middle 80% of its filled states, over all its element's atoms, and its marks are the means around their 10% and 90% points. Its count includes its share of the bonds, so a formally empty shell has one too.", "Energies are from the Fermi level, and states are counted down to −12 eV, or −17 for Si 3p. A shell may have gaps between its marks, so its centre is a mean and needn't be a level. Weight in a distant band can pull a mark far out, and the centre too.", "Densities of states are of both spins, and are converged to about 5%, except beside narrow peaks and in dips. Those at the Fermi level are averaged over about 0.1 eV, so beside a steep edge they take in its tail."], "caution": "Some of these results are doubtful; see the notes after them.", "values": {"filled_shells": {"Ni 3d": {"electrons_per_atom": 8.8, "centre_eV": -3.16, "lower_mark_eV": -5.0, "upper_mark_eV": -1.7}, "Si 3p": {"electrons_per_atom": 2.6, "centre_eV": -5.73, "lower_mark_eV": -8.9, "upper_mark_eV": -2.2}}, "states_at_the_fermi_level_per_eV_per_atom": 0.095, "mean_states_per_eV_per_atom_in_ranges_from_the_fermi_level": {"−1.5 to 0 eV": 0.19, "−0.3 to 0 eV": 0.045, "0 to 0.3 eV": 0.24, "0 to 1.5 eV": 0.27}, "shares_at_the_fermi_level_percent": {"Ni 3d": 42, "Si 3p": 8, "the rest": 50}, "states_at_the_fermi_level_per_eV_per_atom_of_its_element": {"Ni 3d": 0.14, "Si 3p": 0.052}}, "structure": {"cell": {"a": 4.097, "c": 8.459}, "sites": [["Ni", "2a", 0, 0, 0], ["Ni", "2b", "1/3", "2/3", 0.1357], ["Be", "2a", 0, 0, 0.2491], ["Be", "6c", 0.4999, 0.5001, 0.8785], ["Si", "2b", "1/3", "2/3", 0.6247]], "relaxed_in": "r²SCAN", "starting_structure": "a calculated one from the Alexandria database"}, "ground_state": {"method": "r²SCAN", "program": "our DFT code", "energy_above_hull_meV_per_atom": 3, "magnetic_order": "none"}, "notes_on_the_results": {"notes": ["Within 1.5 eV of the Fermi level the density of states, per eV and atom and averaged over about 0.1 eV, is highest (0.49) at −1.45 eV. Within 1.5 eV of the Fermi level it is lowest (0.033) at −0.25 eV.", "The rest of the states lies in shells that aren't named, such as most elements' outer s, or in no orbital, as between the atoms. At the Fermi level it is so large that the named shells are a poor description. Most metals' empty p shells aren't projected on, so their neighbours' counts and shares take in part of that weight."]}, "run_times": {"this_property": ["Our DFT code, r²SCAN single point with density of states (14 atoms, 500 k-points, 2,888-point k-mesh for the density of states): 27 s on 16 vCPUs (Intel Xeon)."]}}